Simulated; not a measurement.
{"material": "amorphous Si₈₁Ca₁₉ oxynitride with 38% N", "nominal_atomic_percent": {"Ca": 7.54, "N": 22.93, "O": 37.41, "Si": 32.13}, "how_its_cells_were_made": "The learned potential PET-MAD-S 1.6 cooled 6 melts of about 98 atoms (starting temperature 3800 to 4300 K) at 84 to 95 K/ps, with its pressure corrected to DFT's, to 45% of their starting temperature, and then to 300 K in a few ps. VASP, in r²SCAN+rVV10 without spin, then relaxed each glass's atoms and volume at 0 K. Springs kept the hot anions from pairing. So fast a quench leaves more disorder than a real glass has, and the composition may really crystallise or unmix.", "cells": 6, "density": {"method": "The volume that VASP's r²SCAN+rVV10 gave after the learned potential's quench.", "known_error": "It was 4% from the measured density (root mean square) in 45 oxide glasses and dense films.", "caution": "Some of these results are doubtful; see the notes after them.", "g_per_cm3": 2.71, "notes_on_the_results": {"caution": ["In cell 6, 6.9% of the volume lies over 2.2 Å from any atom, where another cell of this glass has 0%. Such holes can put the density, the conductivity and the dielectric constants far under a dense film's."]}}, "thermal_conductivity": {"method": "Calculated by the harmonic theory of Allen and Feldman, in r²SCAN+rVV10 without spin, by our plane-wave PAW DFT code. That relaxed each cell's atoms again at its volume, to 0.003 eV/Å, and found its force constants by perturbation theory, at 500 eV and Γ. They were interpolated to 4×4×4 wavevectors, with the long-ranged forces of the Born charges. A mode's diffusivity sums its couplings to the others by the heat flux, and we gave that sum's delta function a Gaussian's standard deviation of 1.5 to 1.6 meV, which is four spacings of the lower half of the modes. The modes have Bose–Einstein statistics, and the structure is frozen at every temperature. Anharmonicity, the long free paths of sound waves, any electrons' heat and a film's interfaces are left out.", "known_error": "It usually reads low, and it failed its check on films. For about 55 bulk oxide glasses at room temperature, it gave a median 0.8 of the measured value, and 0.65 to 1.1 for eight in ten. About a quarter of those were measured as diffusivities, which we multiplied by our own heat capacities. For 19 oxide and nitride films the median was 0.8 too, but that range was 0.5 to 1.6, and it predicted the changes between one laboratory's films no better than assuming none. In–Zn and In–Ga–Zn oxides read 0.45 to 0.75, and no oxide of Hf or Zr could be checked. Other temperatures are nearly unchecked, and the cold values can be much lower still, as Si₃N₄'s was at 100 K.", "numerical_tests": "In tests on three to fourteen oxide cells each, other k-points, a higher cutoff or HSE06 moved the value at 300 K by under 2%. Twice the atoms moved Al₂O₃'s by 2%, and SiO₂'s by −1 ± 8%. VASP's force constants, with our own sum, agreed within 3% in two cells.", "cautions": ["Some of these results are doubtful; see the notes after them."], "at_300_k_w_per_m_k": 0.966, "its_standard_error_over_the_cells": 0.05, "by_cell_at_300_k_w_per_m_k": {"1": 0.929, "2": 1.07, "3": 0.991, "4": 0.936, "5": 1.09, "6": 0.781}, "thermal_diffusivity_at_300_k_mm2_per_s": 0.498, "by_temperature_w_per_m_k": {"100 K": 0.43, "150 K": 0.633, "200 K": 0.779, "250 K": 0.886, "300 K": 0.966, "400 K": 1.07, "500 K": 1.14, "600 K": 1.18}, "notes_on_the_results": {"cautions": ["In cell 2, halving or doubling the Gaussian changes the value at 100 K by 10%."]}}, "minimum_thermal_conductivity": {"method": "Cahill and Pohl's formula, for comparison, with the speeds of sound from Voigt's averages of VASP's r²SCAN+rVV10 elastic constants. For those a learned potential proposed how the ions follow a strain.", "known_error": "For about 75 oxides and nitrides, the value at 300 K was a median 1.0 times the measured one, and 0.7 to 1.6 for eight in ten. Such cells' Young's moduli average about a fifth under the measured ones, so the speeds are probably a tenth low.", "longitudinal_and_transverse_speeds_km_per_s": [6.85, 3.9], "at_300_k_w_per_m_k": 1.2, "at_high_temperature_w_per_m_k": 1.5}, "thermodynamics": {"method": "Our harmonic sums over the same r²SCAN+rVV10 modes of our DFT code, at constant volume.", "known_error": "They weren't checked against measurements. They leave out anharmonicity, expansion, the glass transition and the configurational entropy.", "heat_capacity_j_per_g_k": {"100 K": 0.237, "150 K": 0.386, "200 K": 0.515, "250 K": 0.623, "300 K": 0.712, "400 K": 0.846, "500 K": 0.935, "600 K": 0.995}, "vibrational_entropy_at_300_k_j_per_k_and_mole_of_atoms": 13.6, "zero_point_energy_mev_per_atom": 100.0}, "vibrations": {"method": "Our sums over the same harmonic r²SCAN+rVV10 modes and Allen–Feldman diffusivities of our DFT code, with the cells pooled. A participation ratio is 1 where all atoms share a mode's energy equally.", "known_error": "They weren't checked against measurements. In four cells of various glasses, VASP's wavenumbers agreed within about 5 cm⁻¹ (root mean square). So small a cell describes the lowest band poorly, and overstates a localised mode's participation ratio.", "columns": ["per cent of the modes", "their mean diffusivity in mm²/s", "per cent of the conductivity at 300 K", "their mean participation ratio at Γ", "per cent of the infrared intensity at Γ, by the Born charges of every cell"], "by_wavenumber_per_cm": {"0 to 100": [4.0, 0.94, 12.4, 0.23, 0.4], "100 to 200": [12.2, 0.673, 25.9, 0.35, 1.7], "200 to 300": [12.8, 0.58, 21.8, 0.44, 2.5], "300 to 400": [13.1, 0.491, 17.0, 0.48, 4.7], "400 to 500": [11.8, 0.401, 10.8, 0.45, 8.7], "500 to 600": [7.2, 0.303, 4.2, 0.4, 5.0], "600 to 700": [6.4, 0.267, 2.7, 0.33, 5.0], "700 to 800": [7.4, 0.209, 1.9, 0.27, 10.4], "800 to 900": [6.4, 0.163, 1.0, 0.21, 14.1], "900 to 1000": [7.0, 0.189, 1.0, 0.18, 23.0], "1000 to 1100": [6.2, 0.235, 0.8, 0.17, 14.6], "1100 to 1200": [4.5, 0.23, 0.4, 0.12, 7.6], "1200 to 1300": [1.0, 0.12, 0.0, 0.04, 1.8], "1300 to 1400": [0.1, 0.053, 0.0, 0.02, 0.5]}}, "dielectric_response": {"method": "Perturbation theory in r²SCAN+rVV10 by our DFT code, on a shifted 2×2×2 mesh, with the ions' part from the harmonic modes at Γ. One soft mode can dominate that part in a cell, so these are medians over every cell.", "known_error": "These weren't themselves checked against measurements. In 356 oxide cells both constants were a median 2% above those of a method in VASP, whose static constant erred by about 25% against measured oxides. That one was 1.6 to 1.8 times too high for five of nine films with much La or Zr, and only 0.4 to 0.6 of the four highest measured constants, those of Nb₂O₅, SrTa₂O₆, LaLuO₃ and a bismuth borate.", "electronic_dielectric_constant": 2.98, "static_dielectric_constant": 8.04, "mean_born_charges_e": {"Ca": 2.41, "N": -2.17, "O": -1.85, "Si": 3.14}}, "run_times": ["r²SCAN+rVV10 relaxation, perturbation theory with a field and Allen–Feldman sums in our DFT code, 6 runs (96 to 103 atoms): 365 to 419 s each on 16 vCPUs (AMD EPYC)."]}